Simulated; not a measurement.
{"formula": "Sc3NiGe2", "space_group": "Pnma", "property": "plasma frequency and Fermi velocity", "method": {"name": "r²SCAN", "program": "The DFT code and BoltzTraP2 26.3.1", "known_error": "In our tests on 28 metals, its plasma frequencies missed the measured ones by 13% in the median and were mostly too high, most of all in the magnets Fe and FeSn, at 1.7 and 2.6 times the measured."}, "notes": ["BoltzTraP2 interpolated the bands from 240 irreducible k-points. The sums over the Fermi surface are at 300 K, without spin–orbit coupling. The plasma frequency is Drude's, unscreened. All electrons are taken to have one mean free path λ, which isn't calculated. Correlations that make electrons heavier are left out."], "structure": {"cell": {"a": 10.706, "b": 3.975, "c": 10.469}, "sites": [["Sc", "4c", 0.0556, 0.25, 0.1261], ["Sc", "4c", 0.2228, 0.25, 0.8021], ["Sc", "4c", 0.3781, 0.25, 0.0588], ["Ni", "4c", 0.1297, 0.25, 0.3653], ["Ge", "4c", 0.31, 0.25, 0.5004], ["Ge", "4c", 0.4873, 0.25, 0.8122]], "relaxed_in": "r²SCAN", "starting_structure": "a calculated one from the Alexandria database"}, "values": {"plasma_frequency_eV": 1.68, "rms_fermi_velocity_1e5_m_per_s": 2.03, "resistivity_times_mean_free_path_1e-16_ohm_m2": 37.9, "lowest_plasma_frequency_eV": 1.33, "highest_plasma_frequency_eV": 2.18, "resistivity_times_mean_free_path_along_best_axis_1e-16_ohm_m2": 21.7, "resistivity_times_mean_free_path_along_worst_axis_1e-16_ohm_m2": 61.9}, "ground_state": {"method": "r²SCAN", "program": "dft", "energy_above_hull_meV_per_atom": 18, "magnetic_order": "none"}, "notes_on_the_results": {"notes": ["The plasma frequency is 2.18 eV along b, 1.38 along a and 1.33 along c, with a root mean square of 1.68. On their own k-mesh, these sums have 0.48 states per eV and atom at the Fermi level.", "The resistivity times λ is 21.7 × 10⁻¹⁶ Ω m² along b, 58.9 along a and 61.9 along c, with a harmonic mean of 37.9."]}, "run_times": {"this_property": ["r²SCAN single point with band energies, 5 runs (24 atoms, 96 k-points): from 29 s (bands at 46 k-points) to 95 s (bands at 320 k-points) on 16 vCPUs (Intel Xeon), summing to 5.8 min.", "BoltzTraP2, band interpolation and Boltzmann transport, 3 runs (24 atoms, 14 bands): from 3 s (46 irreducible k-points) to 3 s (240 irreducible k-points) on 4 vCPUs (AMD EPYC), summing to 9 s.", "Together these used 93 vCPU-minutes."]}}